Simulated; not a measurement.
{"formula": "GaAl3P4", "space_group": "P-43m", "property": "piezoelectric response", "method": {"name": "r²SCAN, from the Berry phases and stresses of strained cells, the Born charges and the vibrations at Γ, at 0 K", "program": "dft", "known_error": "In our tests of r²SCAN on three crystals like wurtzite, d₃₃ was 2 to 20% from the measured one, and a soft crystal's coefficients, or those whose electrons' and atoms' parts largely cancel, can be much further off."}, "notes": ["The coefficients are the independent ones of one domain, in Voigt's notation, with x along a and y in the plane of a and b. e is for a held strain, and d for a free crystal.", "The remaining notes are on the crystal's structure and ground state.", "The gap in r²SCAN is typically 20 to 30% too narrow, by our tests."], "caution": "Some of these results are doubtful; see the notes after them.", "structure": {"cell": {"a": 5.474}, "sites": [["Ga", "1a", 0, 0, 0], ["Al", "3c", 0, 0.5, 0.5], ["P", "4e", 0.2502, 0.2502, 0.2502]], "relaxed_in": "r²SCAN", "starting_structure": "an ordered model of a disordered alloy, made by putting other elements into a structure from the Materials Project or the Crystallography Open Database and relaxing it with the learned potential PET-OMat"}, "values": {"largest_longitudinal_e_C_per_m2": 0.04, "largest_longitudinal_d_pC_per_N": 0.3, "largest_shear_d_pC_per_N": 0.5, "size_of_hydrostatic_d_pC_per_N": 0.0, "largest_longitudinal_g_mV_m_per_N": 3.0, "largest_thickness_coupling_k2_percent": 0.0, "largest_shear_thickness_coupling_k2_percent": 0.0, "largest_clamped_film_e31f_C_per_m2": 0.03, "largest_harvesting_figure_GPa": 0.0, "e_C_per_m2": {"e14": -0.03}, "d_pC_per_N": {"d14": -0.5}, "elastic_constants_GPa": {"C11": 138, "C12": 65.7, "C44": 68.0}}, "ground_state": {"method": "r²SCAN", "program": "dft", "energy_above_hull_meV_per_atom": 3, "magnetic_order": "none"}, "notes_on_the_results": {"notes": ["The longitudinal e is largest in size along [111], at −0.04 C/m². Of that, −0.82 comes from the electrons with the atoms held, and +0.78 from the atoms' shifts, to which the vibration at 439 cm⁻¹ (55% Al and 45% P, by kinetic energy) gives +0.65.", "A plate's most nearly longitudinal thickness vibration has a coupling k² of under 0.1%, however the plate is cut. A shear thickness vibration's k² is under 0.1% in any cut.", "In a film that its substrate holds in the plane, the transverse coefficient e₃₁,f, which is the charge on its faces for a stretch in the plane, is up to 0.03 C/m² in size, with the film's normal along [001]. The harvesting figure e₃₁,f²/ε is under 0.1 GPa.", "In size, the largest longitudinal d is 0.3 pC/N, along [111]. The largest voltage coefficient g of a plate with electrodes on its faces, which is d over the free crystal's permittivity, both along its normal, is 3.0 mV m/N, along [111]. The largest shear coefficient of any cut is 0.5 pC/N in size, with the field along [001], and the shear in the plane normal to the field. The crystal isn't polar, so an equal pressure on all sides gives no polarisation.", "No total e here reaches 0.1 C/m², and two programs' values can differ by 0.02 C/m², so e and the figures that follow from it are rough."]}, "run_times": {"this_property": ["r²SCAN DFPT Γ-point phonons, permittivity and Born charges with their ground state (8 atoms, 5×5×5 k-mesh, 5×5×5 k-mesh for the density and further k-points of its own for the field's response): 39 s on 4 vCPUs (Intel Xeon 6975P-C).", "r²SCAN single point with Berry-phase polarisation, 3 runs (8 atoms, 6×6×6 k-mesh): 9 to 26 s each on 4 vCPUs, summing to 47 s.", "Together these used 5.7 vCPU-minutes."]}}